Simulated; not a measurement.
{"formula": "Sc3Se2S2", "space_group": "C2/m", "property": "surface energy and work function", "of": {"face": "(0 0 1)", "termination": "Se, with Sc at 0.80 Å beneath it as cut"}, "method": {"name": "r²SCAN on a slab", "program": "dft", "known_error": "In our r²SCAN tests, work functions were 0.2 eV too low on average and up to 0.7 (37 faces of 16 crystals), and five elements' mean surface energies within 21% of measurement; compounds' are untested."}, "notes": ["The surface stress is rough: in our test on one face of a metal, it went from 0.8 to 1.9 N/m with the mesh and the thickness.", "The cut breaks 8.7 Sc–Se (2.67 Å) bonds per nm², for the two new faces together.", "The slab is bare and stoichiometric. A learned potential (PET-OMat) chose its cut and starting positions, from which r²SCAN relaxed it. A reconstruction may have been missed, and no other thickness was tried."], "structure": {"cell": {"a": 12.345, "b": 3.723, "c": 6.575, "beta": 99.48}, "sites": [["Sc", "2a", 0, 0, 0], ["Sc", "4i", 0.2448, 0, 0.7498], ["Se", "4i", 0.1234, 0, 0.3737], ["S", "4i", 0.3726, 0, 0.1114]], "relaxed_in": "r²SCAN", "starting_structure": "a calculated one from the Alexandria database", "slab": {"atoms": 14, "thickness_A": 13.0, "surface_cell": {"a": 3.72, "b": 6.45, "gamma": 106.8}}}, "values": {"surface_energy_J_per_m2": 0.48, "work_function_eV": 4.28, "tensile_surface_stress_averaged_over_directions_N_per_m": 0.3, "outer_atoms_move_out_from_slab_middle_A": {"Se": 0.01}}, "ground_state": {"method": "r²SCAN", "program": "dft", "energy_above_hull_meV_per_atom": 3, "magnetic_order": "none"}, "run_times": {"this_property": ["The learned potential PET-OMat, first guess at the structure, which DFT may not use (7 atoms): 11 s on 4 vCPUs (AMD EPYC).", "The learned potential PET-OMat, screening and relaxations of candidate slabs, 3 runs (at most 112 atoms): from 48 s (1 face) to 2.1 min (16 faces) on 16 vCPUs (AMD EPYC), summing to 3.8 min.", "r²SCAN relaxation in a fixed cell, 3 runs (cell with vacuum): from 22 s (14 atoms, 60 k-points, 4 steps) to 70 s (42 atoms, 25 k-points, 6 steps) on 16 vCPUs, summing to 2.6 min.", "r²SCAN single point, 6 runs: from 19 s (14 atoms, 135 k-points, cell with vacuum) to 77 s (42 atoms, 64 k-points, cell with vacuum) on 16 vCPUs, summing to 4.5 min.", "Together these used 2.9 vCPU-hours.", "These runs were for 3 cuts of its faces together."]}}